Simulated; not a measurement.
{"step": "COOH* → CO* + OH*", "face": "C54-TiSi₂(131)", "about": "Part of a network of reactions for the thermal atomic layer deposition of TiSi2 on itself. The slab was cut from the crystal at rev-vdW-DF2's lattice (a = 4.805, b = 8.267, c = 8.541 Å), and is 7.5 Å thick, with its lowest 50% of atoms held and Si and Ti outermost. In rev-vdW-DF2 its surface energy is 10% above that of the lowest face that was tried, (111), at chemical potentials midway between those of the film's equilibria with its two neighbouring solids. In rev-vdW-DF2's tests of this slab with Cl, CO and an adatom, a finer k-mesh than the energies' moved an energy of adsorption by up to 0.01 eV (0.8%), a wider cell (where the site was the same) by 0.008 eV (0.5%), and more held layers by 0.01 eV (0.7%), where the percentages are of those energies' mean size. By rev-vdW-DF2's static energies this ending would take up more Si even at the film's Si-poor limit, so a lone fragment here binds to a face that would probably be partly covered. The film is taken to be this form of the crystal, though it may grow in another, or be amorphous.", "method": "Plane-wave PAW DFT in our DFT code. rev-vdW-DF2 made the structures and vibrations, from starts that learned potentials proposed, and r²SCAN+rVV10, optB88-vdW and RPBE are single points on those structures. optB88-vdW is close kin to rev-vdW-DF2, so their agreement shows little, and RPBE has no dispersion, so it binds large fragments too weakly. A star marks what is adsorbed. Each fragment is alone in its cell on a clean face, where a film that grows is crowded and rough. Energies are electronic, with no zero-point energy unless they say so. The slab is Ti24Si48, with its lowest 36 atoms held, in a cell of 1.11 nm² by 25 Å, with a dipole correction. Its k-mesh is 2×2 shifted for structures and 3×3 shifted for energies, which are extrapolated from a Gaussian smearing of 0.2 eV. Each energy had a search for lower electronic states. rev-vdW-DF2's also tested for a magnet, and the other methods have spin only where it found one. Wavenumbers are with the slab held still, so by the reduced mass the stretch of a bond to one of its atoms is too low, by up to about half where that atom is much the lighter. Reactants and products are each at their lowest found, and apart, from runs that aren't among those timed here. Atoms count as bonded within 1.22 times the sum of their covalent radii plus 0.1 Å, and hollows of different stacking aren't told apart.", "search": "The learned potential PET-MAD began 18 scans and 40 guesses with the bonds half made, and refined the lowest, which it also tried at 24 other places. Another learned potential climbed from 32 copies of the lowest tops. DFT tried 3 of the lowest paths, and a lower one may exist. Moves between sites and conformers are taken to be faster than the step. One calculator jumped between all these structures, which is the likely cause of any warning on its trajectory's energy.", "known_errors": ["Against 15 barriers of small molecules on Ru, Rh, Ir and NiAl, derived from measurements (three are those of functionals that match molecular beams, one of them RPBE), the mean absolute error was 0.41 eV (46% of the mean size) in rev-vdW-DF2, 0.50 (55%) in r²SCAN+rVV10, 0.35 (39%) in optB88-vdW and 0.16 (18%) in RPBE. On average rev-vdW-DF2 put the 7 from the gas 0.56 eV (77%) too low, the 5 splittings on the surface 0.29 eV (31%) too low and the 3 recombinations 0.28 eV (22%) too high. In rev-vdW-DF2, 29 differences between them of over 0.2 eV (0.87 on average) were 58% off, and 86% had the right sign. So rev-vdW-DF2 missed our pass mark (0.2 eV and 25%, with differences under 50% off and 85% right in sign). RPBE met it. Trends between faces are barely tested. No measured case had a halogen, a precursor or a large ligand, or was on Mo or a silicide.", "A random 162 steps were searched again on PET-MAD alone, about three times as hard and from another seed. In rev-vdW-DF2 its top was over 0.1 eV lower (about 14% of a typical barrier) in 24, and that much higher in 11. Only 10 of the lower ones were converged saddles that lead to the products, and those were at most 0.5 eV lower.", "As a test of the program alone, VASP made r²SCAN+rVV10 single points on the same structures for 1099 steps of smaller fragments without spin. Its barriers differed from our DFT code's by a mean 0.004 eV (0.6% of their mean size), and by at most 0.03."], "outcome": "The top is a saddle that was converged on DFT's forces, with a negative curvature along its mode. DFT relaxations from its two sides gave the structures before and after it. Those could stop at 0.05 eV/Å, so either may be a shelf and no true minimum.", "top_above_the_reactants_eV": {"rev-vdW-DF2": 0.48, "r²SCAN+rVV10": 0.53, "optB88-vdW": 0.43, "RPBE": 0.45, "range": "0.10 eV, 21% of their mean size (0.10 eV without RPBE)"}, "reaction_energy_eV": {"rev-vdW-DF2": -1.25, "r²SCAN+rVV10": -1.19, "optB88-vdW": -1.32, "RPBE": -1.32, "range": "0.13 eV, 10% of their mean size (0.13 eV without RPBE)", "signs": "agree"}, "rates": {"about": "By transition-state theory, at kT/h over the highest in free energy of the top and the two sides, with no tunnelling, diffusion or count of equivalent paths. Where two fragments meet, a constant is per site, and is to be multiplied by both coverages. The adsorbate's atoms vibrate harmonically on a rigid slab, with imaginary modes and those under 50 cm⁻¹ raised to that, which understates the entropy of what is loosely bound.", "°C": [200, 300, 400], "forward": {"rev-vdW-DF2_zero_point_change_to_the_top_eV": -0.08, "rev-vdW-DF2_prefactor_over_the_top_at_300_°C_per_s": "2.4e+13", "log10_rate_constant_per_s": {"rev-vdW-DF2": [9.0, 9.8, 10.4], "r²SCAN+rVV10": [8.5, 9.4, 10.1], "optB88-vdW": [9.5, 10.3, 10.8], "RPBE": [9.3, 10.1, 10.7], "range": [1.0, 0.9, 0.7], "range_without_RPBE": [1.0, 0.9, 0.7]}}, "backward": {"rev-vdW-DF2_zero_point_change_to_the_top_eV": 0.02, "rev-vdW-DF2_prefactor_over_the_top_at_300_°C_per_s": "8.8e+11", "log10_rate_constant_per_s": {"rev-vdW-DF2": [-6.6, -3.4, -1.1], "r²SCAN+rVV10": [-6.6, -3.4, -1.1], "optB88-vdW": [-6.9, -3.6, -1.3], "RPBE": [-7.2, -3.8, -1.5], "range": [0.6, 0.4, 0.4], "range_without_RPBE": [0.3, 0.2, 0.2]}}}, "in_rev-vdW-DF2": {"apart": {"COOH*": "O to 1 Ti (×2); C to 1 Si and 2 Ti", "CO*": "C to 1 Si and 2 Ti; O to 1 Ti", "OH*": "O to 1 Ti"}, "along_the_path": {"before": {"eV_against_the_top_on_the_structures_mesh": -0.18, "parting_C2–O3_Å": 1.47, "bonded": "O to 1 Ti (×2); C to 1 Si and 2 Ti"}, "top": {"eV_against_the_top_on_the_structures_mesh": 0.0, "parting_C2–O3_Å": 1.9, "bonded": "O to 1 Ti (×2); C to 1 Si and 1 Ti"}, "after": {"eV_against_the_top_on_the_structures_mesh": -0.4, "parting_C2–O3_Å": 3.08, "bonded": "O to 1 Ti (×2); C to 1 Si and 1 Ti"}}, "at_the_top": {"bonds_to_the_slab_Å": {"O1–Ti(s)": [2.19], "C2–Si(s)": [1.86], "C2–Ti(s)": [2.29], "O3–Ti(s)": [1.95]}, "own_bonds_Å": {"O1–C2": 1.23, "O3–H4": 0.97}, "bader_charge_e": -1.44, "bader_charges_e": {"O1": -1.14, "C2": 0.18, "O3": -1.05, "H4": 0.57}, "work_function_eV": {"clean": 4.38, "with_it": 4.34}, "d_band_centre_of_the_bonded_atoms_when_clean_eV": 1.09, "largest_move_of_a_slab_atom_Å": 0.18, "wavenumbers_cm-1": "264i 135 159 224 307 364 391 441 513 726 1516 3664", "structure_Å": "O1 0.00 0.00 1.65; C2 0.43 1.10 1.31; O3 -0.76 2.47 1.86; H4 -1.30 2.01 2.53; Ti(s) -0.29 -0.09 -0.51; Si(s) 1.36 1.85 -0.12; Ti(s) -1.25 2.89 0.02"}}, "run_times": ["a search for a fragment's poses with the learned potential PET-MAD (76 atoms): 540 s on 16 vCPUs (AMD EPYC).", "a search for a step's saddles with the learned potential PET-MAD (76 atoms): 731 s on 16 vCPUs (Intel Xeon).", "rev-vdW-DF2 search for a saddle and its ends in our DFT code, with the learned potential PET-MAD choosing the steps (76 atoms): 580 s on 16 vCPUs (AMD EPYC).", "rev-vdW-DF2 relaxation of a slab in our DFT code (72 atoms): 31 s on 16 vCPUs (AMD EPYC).", "rev-vdW-DF2 single point on a slab in our DFT code, with a search for lower electronic states, 3 runs (72 to 76 atoms): 14 to 344 s each on 16 vCPUs (AMD EPYC).", "r²SCAN+rVV10 single point on a slab in our DFT code, with a search for lower electronic states, 2 runs (72 to 76 atoms): 101 to 104 s each on 16 vCPUs (AMD EPYC).", "optB88-vdW single point on a slab in our DFT code, with a search for lower electronic states, 2 runs (72 to 76 atoms): 31 to 93 s each on 16 vCPUs (AMD EPYC, Intel Xeon).", "RPBE single point on a slab in our DFT code, with a search for lower electronic states, 2 runs (72 to 76 atoms): 40 to 53 s each on 16 vCPUs (Intel Xeon).", "searches for saddles and their ends with a learned potential, and not DFT (76 atoms): 35 s on one shared H100.", "rev-vdW-DF2 force constants of an adsorbate by finite differences in our DFT code (76 atoms): 325 s on 16 vCPUs (AMD EPYC)."]}